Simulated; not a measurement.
{"formula": "Rb2NaAl6F21", "space_group": "C2", "property": "point defect", "of": {"defect": "Si on Al's site", "site": ["Al", "4c", 0.1867, 0.2154, 0.31]}, "method": {"name": "HSE06 supercell at one k-point, with the atoms held where r²SCAN left them after a search in PBEsol, and corrected for its size", "program": "VASP 6.6.1, with our DFT code for the band gap and the permittivities, and pydefect 0.10.1 for the correction"}, "notes": ["Only the nearest neighbours are listed, so longer bonds may be left out.", "The remaining notes are on the crystal's structure and ground state.", "The gap of a halide in r²SCAN is typically 25 to 35% too narrow, by our tests."], "caution": "Some of these results are doubtful; see the notes after them.", "values": {"host_band_gap_eV": 9.56, "stable_charges": [1, -1], "transition_levels": [{"charges": "+1/-1", "above_valence_band_eV": 7.95, "below_conduction_band_eV": 1.62}]}, "structure": {"cell": {"a": 12.044, "b": 6.975, "c": 10.149, "beta": 113.2}, "sites": [["Rb", "4c", 0.1368, 0, 0.9067], ["Na", "2a", 0, 0.4787, 0], ["Al", "4c", 0.0635, 0.4651, 0.6909], ["Al", "4c", 0.1867, 0.2154, 0.31], ["Al", "4c", 0.1867, 0.716, 0.307], ["F", "2b", 0, 0.5127, 0.5], ["F", "4c", 0.0347, 0.6489, 0.2861], ["F", "4c", 0.0526, 0.2839, 0.3397], ["F", "4c", 0.1075, 0.2239, 0.1252], ["F", "4c", 0.1231, 0.4222, 0.8757], ["F", "4c", 0.1402, 0.717, 0.12], ["F", "4c", 0.1454, 0.9647, 0.3118], ["F", "4c", 0.1603, 0.2833, 0.6641], ["F", "4c", 0.1754, 0.6495, 0.712], ["F", "4c", 0.2308, 0.4656, 0.3133], ["F", "4c", 0.2305, 0.7045, 0.4989]], "relaxed_in": "r²SCAN", "starting_structure": "a measured one from the Crystallography Open Database"}, "ground_state": {"method": "r²SCAN", "program": "our DFT code", "energy_above_hull_meV_per_atom": 1, "magnetic_order": "none"}, "notes_on_the_results": {"notes": ["By its imaginary polar vibration the perfect crystal would distort at 0 K, and these numbers are for the undistorted form.", "Charges from +1 to −1 were calculated, in a supercell of 90 atoms whose images lie 10.1 Å apart. There, at one mean-value k-point, away from Γ, VASP relaxed 14 defect structures with PBEsol, and then, with r²SCAN, the best at each charge that the defect held. A relaxation stops, often at its first step in the second functional, once it is predicted to gain under 4 meV more in the first or 8 meV in the second, and that gain is counted. One that runs out of steps may have up to 50 meV left. The size correction (after Kumagai and Oba) uses a static permittivity taken as 4.8 to 11.6 by axis. In our DFT code's perturbation theory with r²SCAN a polar vibration is imaginary, at 26i cm⁻¹, so the crystal has no static permittivity of its own, and that vibration is taken as real and very soft. Of three sites it is on the one that is lowest at a charge of +1, by 0.03 and 0.05 eV in PBEsol. Its other charges were started only there, and on another site its levels may differ.", "VASP then ran HSE06 on three of the defect's structures and on the perfect cell, with the atoms held. Those are the states that were stable in r²SCAN or might become so, and the hybrid hasn't tested any other charge. The valence-band top is the perfect cell's highest level, moved by r²SCAN's step from its k-point to the true top, and the gap of 9.6 eV is HSE06's by our DFT code.", "As the Fermi level rises through the gap, the defect's charge goes from +1 to −1. (+1/−1) lies 7.95 eV above the valence-band top and 1.62 eV below the conduction-band bottom. It takes more than one electron at once (negative U), and there the charge 0 lies 0.81 eV higher.", "Counting from the valence-band top, the study from r²SCAN's energies, in the same gap, has (+1/−1) at 7.96 eV.", "At a charge of +1, it has 6 F at 1.64 to 1.71 Å, where Al had 6 F at 1.74 to 1.82 Å. At a charge of −1, it has 3 F at 1.73 to 1.95 Å, where Al had 6 F at 1.74 to 1.82 Å (of which 3 F are now 2.16 to 2.45 Å away), and 2 F atoms have moved 0.8 to 1.1 Å away from the defect's site.", "HSE06 often makes so wide a gap too narrow, by a few tenths of an eV or, in the widest, by over 2 eV, so levels may lie further from one edge or both than is given, and one just inside the true gap may be missed."], "on_the_method": {"known_error": "Twenty donors' levels were 0.13 eV from measured ones on average, but the eight deeper than 0.1 eV were 0.3 off and the worst 1.2."}}, "run_times": {"this_property": ["Our DFT code, r²SCAN single point (30 atoms, 24 k-points): 17 s on 4 vCPUs (Intel Xeon).", "Our DFT code, HSE06 single point with band energies (30 atoms, 15 k-points, bands at 1 k-point): 96 s on 16 vCPUs (AMD EPYC).", "Our DFT code, r²SCAN single point with band energies (30 atoms, 63 k-points, bands at 4 k-points): 12 s on 16 vCPUs (AMD EPYC).", "Our DFT code, r²SCAN DFPT Γ-point phonons, permittivity and Born charges with their ground state (30 atoms, 24 k-points, further k-points of its own for the field's response): 72 s on 16 vCPUs (AMD EPYC).", "pydefect, finite-size charge corrections, 15 runs: 2 to 3 s each on 4 vCPUs, summing to 36 s.", "Its runs, timed or not, include those on the perfect crystal, and the semilocal search for the defect's structures."]}}